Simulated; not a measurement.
{"step": "RhF6* + SiCl3* → RhF5* + SiCl3F*", "face": "MnP-type RhSi(011)", "about": "Part of a network of reactions for the thermal atomic layer deposition of RhSi on itself. The slab was cut from the crystal at rev-vdW-DF2's lattice (a = 5.570, b = 3.107, c = 6.393 Å), and is 7.0 Å thick, with its lowest 50% of atoms held and Si outermost. In rev-vdW-DF2 it had the lowest surface energy of 38 endings of 9 low-index faces that aren't polar, each in its smallest cell, at chemical potentials midway between those of the film's equilibria with its two neighbouring solids. In rev-vdW-DF2's tests of this slab with Cl, CO and an adatom, a finer k-mesh than the energies' moved an energy of adsorption by up to 0.02 eV (1.2%), and more held layers by 0.05 eV (3.8%), where the percentages are of those energies' mean size. The film is taken to be this form of the crystal, though it may grow in another, or be amorphous.", "method": "Plane-wave PAW DFT in our DFT code. rev-vdW-DF2 made the structures and vibrations, from starts that learned potentials proposed, and r²SCAN+rVV10, optB88-vdW and RPBE are single points on those structures. optB88-vdW is close kin to rev-vdW-DF2, so their agreement shows little, and RPBE has no dispersion, so it binds large fragments too weakly. A star marks what is adsorbed. Each fragment is alone in its cell on a clean face, where a film that grows is crowded and rough. Energies are electronic, with no zero-point energy unless they say so. The slab is Rh48Si48, with its lowest 48 atoms held, in a cell of 1.58 nm² by 25 Å, with a dipole correction. Its k-mesh is 2×2 shifted for structures and 2×2 shifted for energies, which are extrapolated from a Gaussian smearing of 0.2 eV. Each energy had a search for lower electronic states. rev-vdW-DF2's also tested for a magnet, and the other methods have spin only where it found one. Wavenumbers are with the slab held still, so by the reduced mass the stretch of a bond to one of its atoms is too low, by up to about half where that atom is much the lighter. Reactants and products are each at their lowest found, and apart, from runs that aren't among those timed here. For a metal complex that any cycle doses, a whole silane, H2, O2, O3 and N2O, that is only among the forms in which it lands from the gas. Atoms count as bonded within 1.22 times the sum of their covalent radii plus 0.1 Å, and hollows of different stacking aren't told apart.", "search": "The learned potential PET-MAD began 36 scans and 80 guesses with the bonds half made, and refined the lowest. Another learned potential climbed from 32 copies of the lowest tops. DFT tried 1 of the lowest paths, and a lower one may exist. Moves between sites and conformers are taken to be faster than the step. One calculator jumped between all these structures, which is the likely cause of any warning on its trajectory's energy.", "known_errors": ["Against 15 barriers of small molecules on Ru, Rh, Ir and NiAl, derived from measurements (three are those of functionals that match molecular beams, one of them RPBE), the mean absolute error was 0.41 eV (46% of the mean size) in rev-vdW-DF2, 0.50 (55%) in r²SCAN+rVV10, 0.35 (39%) in optB88-vdW and 0.16 (18%) in RPBE. On average rev-vdW-DF2 put the 7 from the gas 0.56 eV (77%) too low, the 5 splittings on the surface 0.29 eV (31%) too low and the 3 recombinations 0.28 eV (22%) too high. In rev-vdW-DF2, 29 differences between them of over 0.2 eV (0.87 on average) were 58% off, and 86% had the right sign. So rev-vdW-DF2 missed our pass mark (0.2 eV and 25%, with differences under 50% off and 85% right in sign). RPBE met it. Trends between faces are barely tested. No measured case had a halogen, a precursor or a large ligand, or was on Mo or a silicide.", "In all 26 whole reactions that were checked against tabulated enthalpies (of metal halides, carbonyls and RuO₄), all four methods put the way from the gaseous precursor to the film too far uphill, by a mean 1.6 to 1.9 eV a molecule (47% to 57% of the mean size). Their spread doesn't show this error, and how it's shared among the steps is unknown.", "A random 162 steps were searched again on PET-MAD alone, about three times as hard and from another seed. In rev-vdW-DF2 its top was over 0.1 eV lower (about 14% of a typical barrier) in 24, and that much higher in 11. Only 10 of the lower ones were converged saddles that lead to the products, and those were at most 0.5 eV lower.", "As a test of the program alone, VASP made r²SCAN+rVV10 single points on the same structures for 1099 steps of smaller fragments without spin. Its barriers differed from our DFT code's by a mean 0.004 eV (0.6% of their mean size), and by at most 0.03."], "outcome": "On the lowest proposed path DFT found no saddle, and its start relaxed straight to the products. The top is no stationary point: DFT relaxed it with its reacting coordinates held where PET-MAD's path was highest, and with springs on any other bond within the adsorbate that was about to part. Its distances from the slab were held too, as a first relaxation slid away from that point or was otherwise unsound.", "reaction_energy_eV": {"rev-vdW-DF2": -1.61, "r²SCAN+rVV10": -1.83, "optB88-vdW": -1.66, "RPBE": -1.66, "range": "0.22 eV, 13% of their mean size (0.22 eV without RPBE)", "signs": "agree"}, "in_rev-vdW-DF2": {"apart": {"RhF6*": "F to 1 Si (×2); F to 1 Rh", "SiCl3*": "Si to 1 Rh", "RhF5*": "Rh to 1 Rh and 2 Si; F to 1 Si (×2); F to 1 Rh", "SiCl3F*": "no bond to the slab"}, "along_the_path": {"top": {"eV_against_the_top_on_the_structures_mesh": 0.0, "parting_Rh1–F2_Å": 1.89, "forming_F2–Si9_Å": 4.45, "bonded": "Rh to 1 Rh and 1 Si; F to 1 Rh; F to 1 Si (×2); F to 2 Rh; Si to 1 Rh and 1 Si; Cl to 1 Si"}, "after": {"eV_against_the_top_on_the_structures_mesh": -3.4, "parting_Rh1–F2_Å": 2.89, "forming_F2–Si9_Å": 1.6, "bonded": "F to 1 Si (×2); F to 1 Rh; Si to 2 Rh; Cl to 1 Si (×2)"}}, "at_the_top": {"bonds_to_the_slab_Å": {"Rh1–Rh(s)": [2.88], "Rh1–Si(s)": [2.99], "F4–Rh(s)": [2.31], "F5–Si(s)": [1.87], "F6–Si(s)": [1.65], "F7–Rh(s)": [2.19, 2.19], "Si9–Rh(s)": [2.4], "Si9–Si(s)": [2.73], "Cl11–Si(s)": [2.28]}, "own_bonds_Å": {"Rh1–F2": 1.89, "Rh1–F3": 1.88, "Rh1–F4": 2.01, "Rh1–F6": 2.25, "Rh1–F7": 2.03, "F5–Si9": 1.79, "Cl8–Si9": 2.09, "Rh1–Cl10": 2.33, "Si9–Cl10": 2.24, "Si9–Cl11": 2.6}, "bader_charge_e": -2.46, "bader_charges_e": {"Rh1": 1.43, "F2": -0.52, "F3": -0.53, "F4": -0.62, "F5": -0.91, "F6": -0.82, "F7": -0.65, "Cl8": -0.7, "Si9": 1.95, "Cl10": -0.49, "Cl11": -0.61}, "work_function_eV": {"clean": 4.84, "with_it": 5.96}, "d_band_centre_of_the_bonded_atoms_when_clean_eV": -2.06, "largest_move_of_a_slab_atom_Å": 0.37, "wavenumbers_cm-1": "14 35 51 72 90 95 106 120 127 132 143 151 167 177 192 209 231 235 247 253 263 275 295 345 347 357 432 481 492 498 584 598 624", "structure_Å": "Rh1 0.00 0.00 2.26; F2 1.44 -1.05 2.89; F3 0.04 1.20 3.70; F4 1.37 1.17 1.37; F5 -3.80 -1.42 1.94; F6 -1.44 1.69 1.86; F7 0.11 -1.59 1.00; Cl8 -3.46 -4.03 3.11; Si9 -2.55 -2.69 1.78; Cl10 -1.51 -1.43 3.32; Cl11 -0.41 -4.16 1.96; Rh(s) -1.35 -0.52 -0.22; Si(s) -1.30 1.75 0.21; Rh(s) 2.73 0.84 -0.47; Si(s) -3.76 -0.88 0.14; Rh(s) 1.23 -1.73 -0.87; Rh(s) -3.03 -3.07 -0.54; Si(s) 0.93 -4.05 0.12"}}, "notes": ["RhF6* is taken as it lands from the gas, with no full bond from its Rh to the slab. A form with one may be much lower, and may be the one in which it lands on another face.", "SiCl3F* is taken as it lands from the gas, with no full bond from its Si to the slab. A form with one may be much lower, and may be the one in which it lands on another face.", "Past the top further bonds part, to give RhF4* + SiClF* + 2 Cl* + F*, so the path doesn't end at the equation's products, and any backward rate follows only from detailed balance."], "run_times": ["a search for a fragment's poses with the learned potential PET-MAD (103 atoms): 1,405 s on 16 vCPUs (AMD EPYC).", "a search for a step's saddles with the learned potential PET-MAD (107 atoms): 3,170 s on 16 vCPUs (AMD EPYC).", "rev-vdW-DF2 search for a saddle and its ends in our DFT code, with the learned potential PET-MAD choosing the steps (107 atoms): 961 s on 16 vCPUs (AMD EPYC).", "rev-vdW-DF2 relaxation of a slab in our DFT code (96 atoms): 34 s on 16 vCPUs (AMD EPYC).", "rev-vdW-DF2 single point on a slab in our DFT code, with a search for lower electronic states, 3 runs (96 to 107 atoms): 30 to 254 s each on 16 vCPUs (AMD EPYC).", "r²SCAN+rVV10 single point on a slab in our DFT code, with a search for lower electronic states, 2 runs (96 to 107 atoms): 138 to 410 s each on 16 vCPUs (AMD EPYC, Intel Xeon).", "optB88-vdW single point on a slab in our DFT code, with a search for lower electronic states, 2 runs (96 to 107 atoms): 26 to 51 s each on 16 vCPUs (AMD EPYC).", "RPBE single point on a slab in our DFT code, with a search for lower electronic states, 2 runs (96 to 107 atoms): 19 to 69 s each on 16 vCPUs (AMD EPYC).", "searches for saddles and their ends with a learned potential, and not DFT (107 atoms): 30 s on one shared H100.", "rev-vdW-DF2 relaxation of a held top in our DFT code, with the learned potential PET-MAD choosing the steps (107 atoms): 62 s on 16 vCPUs (AMD EPYC).", "rev-vdW-DF2 force constants of an adsorbate by finite differences in our DFT code, 2 runs (107 atoms): 619 to 884 s each on 16 vCPUs (AMD EPYC, Intel Xeon)."]}